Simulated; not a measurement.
{"formula": "NaCu(IO3)3", "space_group": "P-1", "property": "refractive index and optical absorption", "method": {"name": "r²SCAN by independent particles, moved to HSE06's gap, without excitons, local fields, phonons or spin–orbit coupling", "program": "dft", "known_error": "We have no test on magnets, and in our tests on 54 other crystals with direct gaps over 1.2 eV, it missed the refractive index measured below the gap by 3% on average."}, "notes": ["The onsets share the error of HSE06's gap. In our tests on nine magnetic oxides of copper, HSE06's gap was always wider than the measured one, by 1.4 eV on average.", "Coordinates of k are in the reciprocal axes of the conventional cell.", "The remaining notes are on the crystal's structure and ground state.", "r²SCAN can choose the wrong magnetic order, or give one to a crystal that really has none."], "caution": "Some of these results are doubtful; see the notes after them.", "values": {"refractive_index_at_long_wavelengths": 1.89, "electronic_permittivity": 3.58, "refractive_index_at_589_nm": 1.93, "refractive_index_at_589_nm_by_polarisation": {"at 23° from b": 1.87, "at 32° from a": 1.94, "nearly perpendicular to the ab plane": 1.97}, "birefringence_at_long_wavelengths": 0.091, "birefringence_at_589_nm": 0.097, "abbe_number": 36, "onset_of_direct_absorption_at_1_per_μm_eV": 3.97, "onset_above_band_gap_eV": 0.31, "onset_of_direct_absorption_at_10_per_μm_eV": 5.49, "direct_absorption_at_589_nm_per_μm": 0, "efficiency_of_an_ideal_solar_cell_0.5_μm_thick_by_direct_absorption_percent": 0.0}, "structure": {"cell": {"a": 7.288, "b": 7.725, "c": 8.234, "alpha": 70.19, "beta": 73.09, "gamma": 81.11}, "sites": [["Na", "2i", 0.306, 0.2078, 0.137], ["Cu", "1a", 0, 0, 0], ["Cu", "1b", 0, 0, 0.5], ["I", "2i", 0.2341, 0.6372, 0.7945], ["I", "2i", 0.267, 0.7305, 0.2386], ["I", "2i", 0.2995, 0.2173, 0.5934], ["O", "2i", 0.0554, 0.8303, 0.7941], ["O", "2i", 0.0983, 0.2116, 0.7914], ["O", "2i", 0.1542, 0.1998, 0.4511], ["O", "2i", 0.2232, 0.5416, 0.0307], ["O", "2i", 0.241, 0.8637, 0.3942], ["O", "2i", 0.2523, 0.935, 0.0449], ["O", "2i", 0.3033, 0.4624, 0.5116], ["O", "2i", 0.4507, 0.7644, 0.7123], ["O", "2i", 0.4733, 0.2934, 0.8215]], "relaxed_in": "r²SCAN", "starting_structure": "a calculated one from the Materials Project"}, "ground_state": {"method": "r²SCAN", "program": "dft", "energy_above_hull_meV_per_atom": 0, "magnetic_order": "ferrimagnetic"}, "notes_on_the_results": {"notes": ["Every transition is moved up by 2.43 eV, which makes the least direct gap 3.88 eV, as in HSE06. The band gap in HSE06 is 3.66 eV, and without a phonon or the flip of a spin nothing is absorbed between the two.", "The transition across r²SCAN's least direct gap, at the zone-boundary point k = (0, 0.5, 0), is forbidden or nearly so: its Kane energy 2|p|²/m is under 0.01 eV. The first transition at that point whose mean Kane energy is 1 eV or more lies 2.64 eV higher.", "Some polarisation reaches 1 per μm at 3.94 eV, but from 4.46 to 4.63 eV none does, and only at 4.79 eV do they all. The first polarisation lies at 41° from b and the last at 34° from a, 42° apart. In between, the strongest absorption falls back to 0.00 per μm, at 4.55 eV.", "Up to 11 eV, the mean ε₂, smoothed, has a peak of 5.2 at 8.1 eV.", "The shift exceeds the gap that it corrects, so the strength of the absorption near the edge is uncertain. Where that absorption is strong, the index is uncertain too, even at long wavelengths. In a magnet one shift for all transitions is crude, and those within an ion's own shell, which colour many such crystals, are missing. If p, d or f levels of I form a band edge, spin–orbit coupling mixes them, which can brighten a weak or forbidden transition, though not one that parity forbids, and can shrink the spread between polarisations.", "A weaker band lies below the main absorption, and the onset at 1 per μm may be either's.", "The remaining notes are on the crystal's structure and ground state.", "Its opposed Cu moments are equal, as in an antiferromagnet, and it counts as ferrimagnetic only because no symmetry relates their sites.", "Without a U, the gap in r²SCAN of a compound with moments on an open d shell can be several times too narrow."]}, "run_times": {"this_property": ["HSE06 single point with band energies (28 atoms, 18 k-points, bands at 8 k-points, spin-polarised): 2.2 min on 16 vCPUs (AMD EPYC).", "r²SCAN single point with independent-particle optics, 2 runs (28 atoms, 96 k-points, spin-polarised): 2.4 min (1 k-point for the optics, 37 empty bands) and 35 min (88 empty bands) on 16 vCPUs (AMD EPYC).", "Together these used 11 vCPU-hours."]}}